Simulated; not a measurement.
{"material": "AlN with Sc on 27.1% of the cation sites, as a (0001) film at 0% biaxial strain", "series": ["AlN with n Sc on cation sites, in a cell of 48 formula units, as a film at 0% strain: the number n changes", "AlN with 13 Sc on cation sites, in a cell of 48 formula units, as a film: the strain changes"], "method": "Plane-wave PAW DFT in our DFT code, with static nuclei, in a neutral periodic cell of 48 formula units, Al35Sc13N48. Structures were searched with the learned potential PET-MAD, which also proposed the steps, and relaxed on r²SCAN+rVV10's forces at the k-point (¼, ¼, ¼). Values in r²SCAN, PBEsol and LDA are each relaxed again in that functional, on its own lattice, and HSE06's are single points on the r²SCAN+rVV10 structures. Energies, gaps and charges are taken on four k-points that include Γ, after a search for lower electronic states, which also tries spin in the main method, and in the others if the gap is narrow. A gap is between the last filled and the first empty level there, a defect's included. The smooth cutoff is centred at 570 eV, or 510 eV in HSE06. The film is a bulk cell with no surfaces, whose plane is held at this strain from the same composition's stress-free wurtzite phase (positive is tensile). Its height is free. The cations are in one fixed quasi-random arrangement. Coordinations are Hoppe's effective ones, with their weighted bond lengths. The layered structure is the wurtzite's own cell, relaxed with each column's mean buckling held at zero, so it needn't be a minimum. Two cells' levels are lined up by the mean electrostatic potential at their N atoms. There is no vibrational, surface or interface energy.", "known_errors": ["The checks against measurements give mean differences, for r²SCAN+rVV10 unless another method is named. Our marks were set beforehand. A value's is in brackets, and changes between compositions or stresses have to be within 50% of their size, with 80% going the right way.", "The lattice constant a, against AlScN and GaScN films: 0.8% off on 13 values (mark 1%); the changes are 31% off; 9 of 9 go the right way. This met our marks.", "The ratio c/a, against AlScN, AlBN, GaScN and ZnMgO films: 0.9% off on 20 values (mark 1.5%); the changes are 33% off; 12 of 12 go the right way. This met our marks.", "The HSE06 gap, against AlScN, AlBN, AlYN and ZnMgO films: 12% off on 13 values (mark 10%); the changes are 39% off; 7 of 8 go the right way. This missed our marks.", "The dopant's share past which rock salt is lower than wurtzite, against where it first appears in films: 33% off on 4 values (mark 25%). This missed our marks. It's 49% against 35 to 40% in AlScN, 37% against 58% in ZnMgO, and 19% against 30% in AlCrN.", "Other dopants weren't checked, nor the effects of vacancies or strain.", "VASP's r²SCAN+rVV10 differs by 1% on 7 energies (of 339 meV per formula unit on average).", "In undoped crystals, on 33 energies (of 350 meV per formula unit on average), the differences from the RPA are 3% for r²SCAN+rVV10, 5% for r²SCAN, 9% for PBEsol, 6% for LDA and 4% for HSE06.", "A doped cell's stress-free phases are searched twice, the second time harder. So a lower form may remain.", "Another quasi-random arrangement of the dopants changed 36 energies between phases by 5% on average, and 27 meV per formula unit at most."], "energy_over_the_wurtzite_phase_meV_per_formula_unit": {"layered hexagonal (held flat)": {"r²SCAN+rVV10": 273.6, "r²SCAN": 283.3, "PBEsol": 231.1, "LDA": 226.5, "HSE06": 271.6, "methods_agree_on_the_sign": "yes"}}, "lowest_of_these": {"r²SCAN+rVV10": "wurtzite", "r²SCAN": "wurtzite", "PBEsol": "wurtzite", "LDA": "wurtzite", "HSE06": "wurtzite"}, "changes": {"from": "AlN with Sc on 27.1% of the cation sites, stress-free", "the layered hexagonal (held flat) phase's energy over the wurtzite phase's, in meV per formula unit": {"r²SCAN+rVV10": 173.0, "r²SCAN": 172.0, "PBEsol": 166.9, "LDA": 171.4, "HSE06": 172.8, "methods_agree_on_the_sign": "yes"}, "the wurtzite phase's gap, in eV": {"r²SCAN+rVV10": 0.0, "r²SCAN": 0.0, "PBEsol": 0.01, "LDA": 0.0, "HSE06": 0.0, "methods_agree_on_the_sign": "too close to tell"}, "the wurtzite phase's last filled and first empty levels, in eV": {"HSE06": [0.0, 0.0]}}, "phases": {"wurtzite": {"search": "PET-MAD relaxed 17 starts, of which 17 kept this phase, and r²SCAN+rVV10 refined 1.", "r²SCAN+rVV10": {"a_A": 3.229, "c_A": 5.007, "c_over_a": 1.551, "mean_u": 0.3911, "least_and_most_buckling_of_a_column_A": [0.34, 0.63], "volume_per_cation_site_A3": 22.6, "by_element": {"Al": {"coordination": 4.0, "bond_A": 1.903, "bader_charge_e": 2.5}, "Sc": {"coordination": 4.0, "bond_A": 2.071, "bader_charge_e": 1.88}, "N": {"coordination": 3.8, "bond_A": 1.933, "bader_charge_e": -2.33}}, "mean_stress_in_the_plane_GPa": 0.0}, "r²SCAN": {"a_A": 3.231, "c_A": 5.02}, "PBEsol": {"a_A": 3.235, "c_A": 4.997}, "LDA": {"a_A": 3.211, "c_A": 4.947}, "gap_eV": {"r²SCAN+rVV10": 3.92, "r²SCAN": 3.95, "PBEsol": 3.42, "LDA": 3.38, "HSE06": 4.8}}, "layered hexagonal (held flat)": {"r²SCAN+rVV10": {"a_A": 3.229, "c_A": 4.469, "c_over_a": 1.384, "mean_u": 0.5, "least_and_most_buckling_of_a_column_A": [0.0, 0.0], "volume_per_cation_site_A3": 20.17, "by_element": {"Al": {"coordination": 3.6, "bond_A": 1.851, "bader_charge_e": 2.52}, "Sc": {"coordination": 4.3, "bond_A": 2.034, "bader_charge_e": 1.85}, "N": {"coordination": 3.6, "bond_A": 1.889, "bader_charge_e": -2.34}}, "mean_stress_in_the_plane_GPa": -28.1}, "r²SCAN": {"a_A": 3.231, "c_A": 4.486}, "PBEsol": {"a_A": 3.235, "c_A": 4.45}, "LDA": {"a_A": 3.211, "c_A": 4.399}, "gap_eV": {"r²SCAN+rVV10": 1.98, "r²SCAN": 2.01, "PBEsol": 1.56, "LDA": 1.49, "HSE06": 2.77}, "last_filled_and_first_empty_levels'_shifts_from_the_wurtzite_phase_eV": {"HSE06": [1.52, -0.51]}}}, "r²SCAN+rVV10_structure_of_the_wurtzite_phase": {"cell_A": [[9.686, 0.0, 0.0], [0.0, 11.184, 0.0], [0.0, 0.0, 10.014]], "fractional_positions": {"Al": "0.0001 0.0091 0.0008; 0.1621 0.2516 0.0026; 0.9987 0.1638 0.2517; 0.1617 0.4123 0.2491; 0.9944 0.0026 0.5026; 0.1535 0.2535 0.5009; 0.9951 0.1697 0.7519; 0.1576 0.4154 0.7532; 0.0030 0.4967 0.9995; 0.0022 0.6697 0.2574; 0.1563 0.9196 0.2572; 0.9947 0.4976 0.5039; 0.1569 0.7534 0.5050; 0.9948 0.6627 0.7452; 0.1583 0.9198 0.7475; 0.3294 0.1724 0.2619; 0.5034 0.4089 0.2580; 0.5090 0.2481 0.4987; 0.3324 0.4947 0.0074; 0.5009 0.7467 0.9977; 0.5074 0.9206 0.2575; 0.5096 0.7514 0.5055; 0.5049 0.9131 0.7464; 0.8367 0.2492 0.9997; 0.6704 0.1614 0.2583; 0.6738 0.9985 0.5045; 0.8344 0.2498 0.5038; 0.6752 0.1657 0.7466; 0.8377 0.4164 0.7539; 0.6636 0.4988 0.9981; 0.8379 0.9196 0.2567; 0.6768 0.5004 0.5058; 0.8346 0.7510 0.5050; 0.6733 0.6681 0.7508; 0.8395 0.9198 0.7467", "Sc": "0.1594 0.7507 0.9931; 0.3306 0.9989 0.0047; 0.5015 0.2525 0.0029; 0.3327 0.9949 0.4842; 0.3276 0.1650 0.7355; 0.5042 0.4173 0.7401; 0.3318 0.6714 0.2438; 0.3274 0.4962 0.4860; 0.3322 0.6684 0.7427; 0.6714 0.0002 0.9935; 0.8361 0.4134 0.2426; 0.8368 0.7502 0.9921; 0.6680 0.6689 0.2474", "N": "0.9994 0.0032 0.1929; 0.1626 0.2477 0.1949; 0.9958 0.1649 0.4420; 0.1449 0.4108 0.4361; 0.9987 0.0072 0.6909; 0.1466 0.2572 0.6891; 0.0001 0.1717 0.9431; 0.1664 0.4146 0.9462; 0.0136 0.5099 0.1882; 0.1544 0.7604 0.2000; 0.9976 0.6632 0.4492; 0.1455 0.9123 0.4443; 0.9981 0.4990 0.6938; 0.1487 0.7568 0.6965; 0.9981 0.6495 0.9308; 0.1535 0.9269 0.9360; 0.3315 0.0027 0.2250; 0.5018 0.2434 0.2134; 0.3291 0.1835 0.4547; 0.5183 0.4127 0.4504; 0.3328 0.9826 0.6946; 0.5147 0.2405 0.6876; 0.3217 0.1727 0.9441; 0.4975 0.4262 0.9462; 0.3342 0.4831 0.2054; 0.5011 0.7669 0.1855; 0.3329 0.6835 0.4586; 0.5202 0.9105 0.4449; 0.3168 0.4920 0.6903; 0.5171 0.7520 0.6924; 0.3399 0.6580 0.9596; 0.4996 0.9044 0.9341; 0.6705 0.9998 0.2036; 0.8330 0.2349 0.1896; 0.6727 0.1628 0.4480; 0.8338 0.4143 0.4506; 0.6714 0.9995 0.6970; 0.8345 0.2522 0.6939; 0.6788 0.1747 0.9339; 0.8345 0.4153 0.9502; 0.6539 0.4926 0.1868; 0.8471 0.7578 0.2004; 0.6712 0.6646 0.4543; 0.8352 0.9160 0.4484; 0.6852 0.5074 0.6948; 0.8352 0.7535 0.6982; 0.6582 0.6601 0.9431; 0.8499 0.9248 0.9337"}}, "run_times": ["one phase's search with PET-MAD, and its r²SCAN+rVV10 relaxations in our DFT code (96 atoms): 152 s on 4 vCPUs (AMD EPYC).", "one phase's search with PET-MAD, and its r²SCAN+rVV10 relaxations in our DFT code (96 atoms): 166 s on 8 vCPUs (AMD EPYC).", "one phase's r²SCAN+rVV10 relaxations in our DFT code as a clamped film, with starts and steps from PET-MAD (96 atoms): 197 s on 4 vCPUs (AMD EPYC).", "one route's r²SCAN+rVV10 relaxations and elastic bands in our DFT code, with starts and steps from PET-MAD (96 atoms): 673 s on 4 vCPUs (AMD EPYC).", "r²SCAN+rVV10 single points in our DFT code, with a search for lower electronic states and Bader charges (96 atoms): 259 s on 16 vCPUs (AMD EPYC).", "the phases, bands and saddle relaxed again in r²SCAN, in our DFT code, with steps from PET-MAD (96 atoms): 535 s on 8 vCPUs (AMD EPYC).", "r²SCAN single points in our DFT code, with a search for lower electronic states (96 atoms): 160 s on 16 vCPUs (AMD EPYC).", "the phases, bands and saddle relaxed again in PBEsol, in our DFT code, with steps from PET-MAD (96 atoms): 392 s on 8 vCPUs (AMD EPYC).", "PBEsol single points in our DFT code, with a search for lower electronic states (96 atoms): 33 s on 16 vCPUs (AMD EPYC).", "the phases, bands and saddle relaxed again in LDA, in our DFT code, with steps from PET-MAD (96 atoms): 417 s on 8 vCPUs (AMD EPYC).", "LDA single points in our DFT code, with a search for lower electronic states (96 atoms): 37 s on 16 vCPUs (AMD EPYC).", "HSE06 single points in our DFT code, with a search for lower electronic states (96 atoms): 28 s on one H100."]}